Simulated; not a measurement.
{"formula": "Rb3LiCr2Br9", "space_group": "P-3m1", "property": "band gap", "method": {"name": "HSE06, without phonons or spin–orbit coupling", "program": "dft", "known_error": "In our tests on 44 magnetic insulators of 3d metals, HSE06 missed the measured gap, mostly an edge of absorption, by 0.7 eV on average, and was usually too wide."}, "notes": ["The least direct gap is taken within one spin.", "HSE06 can hold up moments and open a false gap in a compound that is really a metal, as many with one d electron or a mixed valence are.", "The remaining notes are on the crystal's structure and ground state.", "r²SCAN+U+rVV10 can choose the wrong magnetic order, or give one to a crystal that really has none."], "caution": "The crystal's structure or ground state is in some doubt; see the notes after the results.", "values": {"band_gap_eV": 0.38, "gap_type": "indirect", "least_direct_gap_eV": 0.46, "least_direct_gap_at": "L", "sizes_of_the_largest_moments_within_atomic_spheres_μB": {"Cr": 3.27}}, "structure": {"cell": {"a": 7.382, "c": 9.062}, "sites": [["Rb", "1a", 0, 0, 0], ["Rb", "2d", "1/3", "2/3", 0.3411], ["Li", "1b", 0, 0, 0.5], ["Cr", "2d", "1/3", "2/3", 0.8297], ["Br", "3e", 0.5, 0, 0], ["Br", "6i", 0.1695, 0.8305, 0.674]], "relaxed_in": "r²SCAN+U+rVV10 (U = 1 eV on Cr)", "starting_structure": "a calculated one from the Alexandria database"}, "ground_state": {"method": "r²SCAN+U+rVV10", "program": "dft", "energy_above_hull_meV_per_atom": 35, "band_gap_eV": 0.18, "magnetic_order": "ferromagnetic", "kind_of_order_is_decided_in_this_method": false}, "notes_on_the_results": {"notes": ["Both edges belong to the majority spin.", "The remaining notes are on the crystal's structure and ground state.", "The magnetic order is undecided, since an order that lay near or below parallel spins in rougher runs has no final run on this structure.", "A distortion to a lower symmetry strains the crystal by up to 0.5% and shifts atoms by up to 0.06 Å, which is averaged out in the structure that is given."]}, "run_times": {"this_property": ["HSE06 single point with band energies, 3 runs (15 atoms, 3×3×3 k-mesh, spin-polarised): from 33 s (bands at 7 k-points) to 87 s (bands at 13 k-points) on 32 vCPUs (Intel Xeon), summing to 3.1 min.", "PBEsol+U single point, 2 runs (15 atoms, 8 k-points, spin-polarised): 12 to 14 s each on 4 vCPUs (Intel Xeon).", "PBEsol+U search for the lowest filling of the orbitals (15 atoms, 8 k-points, spin-polarised, light settings): 75 s on 4 vCPUs (Intel Xeon).", "Together these used 1.8 vCPU-hours."]}}